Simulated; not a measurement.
{"formula": "Na2CdCoO4", "space_group": "I-4", "property": "band gap", "method": {"name": "HSE06, without phonons or spin–orbit coupling", "program": "dft", "known_error": "In our tests on 44 magnetic insulators of 3d metals, HSE06 missed the measured gap, mostly an edge of absorption, by 0.7 eV on average, and was usually too wide."}, "notes": ["Whether the gap is direct is judged in the zone of the magnetic cell, which is 4 times as large as the crystal's primitive cell and folds its bands.", "Excitations within a partly filled d shell can absorb light far below this gap.", "The remaining notes are on the crystal's structure and ground state.", "r²SCAN+U can choose the wrong magnetic order, or give one to a crystal that really has none."], "values": {"band_gap_eV": 2.5, "gap_type": "indirect, but nearly direct", "least_direct_gap_eV": 2.53, "sizes_of_the_largest_moments_within_atomic_spheres_μB": {"Co": 2.23, "O": 0.11}}, "structure": {"cell": {"a": 5.544, "c": 6.731}, "sites": [["Na", "2a", 0, 0, 0], ["Na", "2c", 0, 0.5, 0.25], ["Cd", "2b", 0, 0, 0.5], ["Co", "2d", 0, 0.5, 0.75], ["O", "8g", 0.2038, 0.2726, 0.6685]], "relaxed_in": "r²SCAN+U (U = 2.3 eV on Co)", "starting_structure": "a calculated one from the Alexandria database"}, "ground_state": {"method": "r²SCAN+U", "program": "dft", "energy_above_hull_meV_per_atom": 109, "band_gap_eV": 1.36, "magnetic_order": "antiferromagnetic"}, "run_times": {"this_property": ["HSE06 single point with band energies (32 atoms, 16 k-points, bands at 3 k-points, spin-polarised): 2.4 min on 16 vCPUs (Intel Xeon)."]}}